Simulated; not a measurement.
{"formula": "HgAsP", "space_group": "R3m", "property": "phonon spectrum", "method": {"name": "harmonic phonons by finite displacements in r²SCAN+rVV10", "program": "The DFT code for the forces and phonopy 4.13 for the interpolation, with our own scripts for the force constants and sums", "known_error": "In our tests of r²SCAN on insulators without moments, the highest optical frequency at Γ, without any longitudinal shift, was typically 1.3% from the measured one (91 crystals) and the entropy at 298 K 1.2% (62), with nine in ten within about 6 and 4%, but one soft polar mode was 30% too low."}, "notes": ["The force constants are from frozen waves at 8 distinct wavevectors, on a superlattice that is at least 13 Å across.", "The LO–TO splitting is from Born charges and ε∞ found by perturbation theory with r²SCAN.", "The sums over the modes are given whether or not the crystal survives to each temperature, and leave out anharmonicity and thermal expansion.", "An instability between the calculated wavevectors could be missed, as could a weak one to a uniform strain.", "The Debye temperature is that of a Debye spectrum with the same mean frequency, and can lie far from the usual one, which rests on the sound waves.", "The dispersion's lines are in the reciprocal axes of the conventional cell, and run from Γ up to the wave that doubles the primitive cell. A point with * is interpolated, which is least sure for the lowest branches, and can make a real mode imaginary. At ζ = 0 the longitudinal modes have their shift for that direction.", "Wavevectors q are in the reciprocal axes of the conventional cell.", "The values leave out spin–orbit coupling.", "The remaining notes are on the crystal's structure and ground state.", "Without spin–orbit coupling, a narrow gap in r²SCAN+rVV10 of a compound of Sb, Te, Hg or Tl can be too wide as well as too narrow."], "structure": {"cell": {"a": 3.414, "c": 22.035}, "sites": [["Hg", "3a", 0, 0, 0], ["As", "3a", 0, 0, 0.4755], ["P", "3a", 0, 0, 0.2016]], "relaxed_in": "r²SCAN+rVV10", "starting_structure": "a calculated one from the Alexandria database"}, "values": {"has_imaginary_modes": false, "highest_frequency_cm-1": 428, "optical_frequencies_at_gamma_cm-1": [23, 23, 53, 339, 339, 428], "frequencies_at_zone_boundary_cm-1": {"q = (0, 0, 3/2)": [14, 14, 20, 20, 30, 51, 339, 339, 427], "q = (1/2, 0, 1/2)": [18, 31, 42, 98, 107, 138, 317, 322, 380], "q = (0, 1/2, 1)": [18, 32, 42, 98, 103, 143, 317, 324, 380]}, "dispersion_cm-1": {"(ζ, 0, 0)": {"ζ = 0": [0, 0, 0, 23, 23, 53, 339, 339, 428], "ζ = 3/8*": [17, 32, 39, 81, 99, 153, 317, 322, 376], "ζ = 3/4": [16, 25, 31, 56, 86, 141, 321, 334, 375], "ζ = 9/8*": [14, 17, 28, 49, 51, 84, 332, 340, 406], "ζ = 3/2": [18, 32, 42, 98, 103, 143, 317, 324, 380]}, "(ζ, ζ, 0)": {"ζ = 0": [0, 0, 0, 23, 23, 53, 339, 339, 428], "ζ = 1/6*": [16, 31, 34, 51, 115, 139, 315, 345, 356], "ζ = 1/4": [23, 33, 38, 85, 131, 155, 314, 330, 344], "ζ = 1/3*": [31, 33, 35, 111, 116, 171, 313, 326, 332], "ζ = 1/2": [18, 32, 42, 98, 103, 143, 317, 324, 380]}, "(0, 0, ζ)": {"ζ = 0": [0, 0, 0, 23, 23, 53, 339, 339, 428], "ζ = 3/8*": [5, 5, 11, 23, 23, 53, 339, 339, 428], "ζ = 3/4*": [9, 9, 21, 22, 22, 53, 339, 339, 428], "ζ = 9/8*": [12, 12, 21, 21, 28, 52, 339, 339, 427], "ζ = 3/2": [14, 14, 20, 20, 30, 51, 339, 339, 427]}}, "density_of_states": {"bin_width_cm-1": 25, "percent_of_modes": [13, 23, 5, 7, 9, 6, 4, 0, 0, 0, 0, 0, 14, 10, 6, 2, 1, 0]}, "mean_frequency_cm-1": 157, "mean_frequency_by_element_cm-1": {"Hg": 28, "As": 163, "P": 281}, "debye_temperature_of_the_mean_frequency_K": 302, "widest_gap_cm-1": 142, "branch_groups": [{"branches": 6, "range_cm-1": [0, 171], "kinetic_energy_percent": {"Hg": 50, "As": 38, "P": 12}}, {"branches": 3, "range_cm-1": [313, 428], "kinetic_energy_percent": {"P": 76, "As": 24}}], "zero_point_energy_meV_per_atom": 29.3, "vibrational_free_energy_meV_per_atom": {"50 K": 26, "100 K": 16, "200 K": -15, "298 K": -57, "600 K": -227, "1000 K": -513}, "vibrational_entropy_J_per_K_mol_atoms": {"50 K": 13.3, "100 K": 23.2, "200 K": 36.4, "298 K": 45.3, "600 K": 62.0, "1000 K": 74.6}, "isochoric_heat_capacity_J_per_K_mol_atoms": {"50 K": 12.1, "100 K": 16.6, "200 K": 21.4, "298 K": 23.1, "600 K": 24.4, "1000 K": 24.8}, "isochoric_specific_heat_at_298_K_J_per_g_K": 0.226, "mean_on_site_force_constant_N_per_m": {"Hg": 11, "As": 167, "P": 165}, "rms_displacement_along_one_axis_at_298_K_Å": {"Hg": 0.261, "As": 0.132, "P": 0.133}, "rms_displacement_along_one_axis_at_0_K_Å": {"Hg": 0.058, "As": 0.046, "P": 0.054}, "rms_displacement_by_axis_at_298_K_Å": {"Hg": {"c": 0.217, "perpendicular to c": 0.28}, "As": {"c": 0.178, "perpendicular to c": 0.101}, "P": {"c": 0.179, "perpendicular to c": 0.102}}}, "ground_state": {"method": "r²SCAN+rVV10", "program": "dft", "energy_above_hull_meV_per_atom": 62, "magnetic_order": "none"}, "notes_on_the_results": {"notes": ["The optical frequencies at Γ are without the shift of the longitudinal modes, which takes none above the highest.", "The zone's boundary is listed only where a wave doubles the cell. The softest mode there has 96% of its kinetic energy on Hg, and moves the atoms mostly perpendicular to c. Hg moves furthest."]}, "run_times": {"this_property": ["r²SCAN+rVV10 single point, 7 runs (3 atoms, 800 k-points): 11 to 56 s each on 4 vCPUs (AMD EPYC), summing to 4.0 min.", "r²SCAN+rVV10 single point, 37 runs: from 19 s (6 atoms, 400 k-points) to 53 s (12 atoms, 200 k-points) on 16 vCPUs (AMD EPYC), summing to 18 min.", "r²SCAN DFPT permittivity and Born charges with their ground state (3 atoms, 432 k-points, 2,048-point k-mesh for the density and further k-points of its own for the field's response): 1.9 min on 4 vCPUs (AMD EPYC).", "phonopy, phonon spectrum and thermal properties from given force constants (3 atoms): 2 s on 4 vCPUs (AMD EPYC).", "phonopy, phonon density of states from given force constants (3 atoms): 2 s on 4 vCPUs (Intel Xeon).", "phonopy, phonon dispersion from given force constants (3 atoms): 2 s on 4 vCPUs (AMD EPYC).", "Together these used 5.2 vCPU-hours."]}}